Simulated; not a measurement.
{"formula": "Mg4CuZn", "space_group": "I422", "property": "electric field gradients and quadrupole couplings", "method": {"name": "r²SCAN", "program": "dft", "known_error": "In our tests on 74 crystals, 83 quadrupole couplings of various elements lay typically 10% from the measured ones, and within 25% four times in five, though small ones can be far off."}, "notes": ["The gradients are for atoms at rest. Vzz is the tensor's principal value of largest size. A coupling is the size of eQVzz/h, for the isotope's tabulated quadrupole moment Q (Stone, IAEA, INDC(NDS)-0833, 2021)."], "caution": "Some of these results are doubtful; see the notes after them.", "values": {"sites": {"Mg": {"Vzz_1e21_V_per_m2": 1.11, "asymmetry": 0.88, "isotope": "25Mg", "quadrupole_coupling_size_MHz": 5.32, "highest_NQR_line_MHz": 1.44}, "Cu": {"Vzz_1e21_V_per_m2": -2.06, "asymmetry": 0.0, "Vzz_axis": "along c (towards a neighbouring Zn)", "isotope": "63Cu", "quadrupole_coupling_size_MHz": 10.9, "highest_NQR_line_MHz": 5.47}, "Zn": {"Vzz_1e21_V_per_m2": -3.86, "asymmetry": 0.0, "isotope": "67Zn", "quadrupole_coupling_size_MHz": 11.4, "highest_NQR_line_MHz": 3.42}}}, "structure": {"cell": {"a": 6.561, "c": 5.162}, "sites": [["Mg", "8j", 0.3358, 0.8358, 0.25], ["Cu", "2a", 0, 0, 0], ["Zn", "2b", 0, 0, 0.5]], "relaxed_in": "r²SCAN", "starting_structure": "a calculated one from the Alexandria database"}, "ground_state": {"method": "r²SCAN", "program": "dft", "energy_above_hull_meV_per_atom": 17, "magnetic_order": "none"}, "notes_on_the_results": {"notes": ["By Löwdin's projections, Cu's d orbitals hold 9.85 electrons, and dxy + dx²−y² − (dxz + dyz)/2 − dz² is +0.03, with z along the axis of Vzz. These counts move charge from anions to cations, so they compare only between sites with like neighbours, and to about 0.03 electron. A positive imbalance makes Vzz more positive, but uneven p orbitals, which aren't counted, often outweigh it.", "At Mg and Zn, a coarser mesh of k-points may change the gradient by up to a quarter, or by 0.04 × 10²¹ V/m² where it is small.", "Where the asymmetry is near 1, Vzz's sign and axis say little."]}, "run_times": {"this_property": ["r²SCAN single point with electric field gradients (6 atoms, 16×16×16 k-mesh): 15 s on 16 vCPUs (AMD EPYC).", "r²SCAN single point with electric field gradients (6 atoms, 13×13×13 k-mesh): 25 s on 4 vCPUs (AMD EPYC).", "r²SCAN single point (6 atoms, 768 k-points): 22 s on 4 vCPUs (AMD EPYC).", "Together these used 7.1 vCPU-minutes."]}}